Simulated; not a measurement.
{"formula": "FeNi6Ge", "space_group": "P4/mmm", "property": "magnetic ground state among collinear orders", "method": {"name": "r²SCAN", "program": "dft", "known_error": "On metals of V to Ni other than oxides and halides in our tests, it told rightly whether a magnet has a net moment or is an antiferromagnet in 82 of 96, made strong magnets' net moments 14% too large on average, and gave moments to 13 of 22 that have no magnetic order. Its competing phases and elements may have used any of our builds. Put on one zero, their energies agreed within 0.13 meV per atom in nine of ten, but about one magnetic run in fifty ended in another state."}, "notes": ["The moments are spins alone, and a site's is that within a sphere whose radius is about 0.4 of its atom's shortest bond.", "A label such as Ni1 counts that element's sites, in the structure's order.", "Moments that are too large can reverse the polarisation's sign, as they do in iron.", "r²SCAN puts the magnetic metals Cr, Fe and Co too low in energy beside many of their compounds, so one that has been made can seem unstable, most of all where that element is among its competing phases.", "In our tests r²SCAN made most magnetic metals' net moments too large, a few by over half. A weak moment can be several times too large, and even a large one may not be real."], "caution": "Some of these results are doubtful; see the notes after them.", "structure": {"cell": {"a": 3.53, "c": 7.044}, "sites": [["Fe", "1a", 0, 0, 0], ["Ni", "1c", 0.5, 0.5, 0], ["Ni", "1d", 0.5, 0.5, 0.5], ["Ni", "4i", 0, 0.5, 0.2464], ["Ge", "1b", 0, 0, 0.5]], "relaxed_in": "r²SCAN", "starting_structure": "a calculated one from the Alexandria database"}, "values": {"magnetic_order": "ferromagnetic", "kind_of_order_is_decided_in_this_method": false, "net_moment_μB_per_formula_unit": 6.29, "magnetisation_T": 0.84, "site_moments_μB": {"Fe": 3.23, "Ni1": 0.78, "Ni2": 0.34, "Ni3": 0.59}, "spin_polarisation_at_fermi_level_percent": -57, "list_of_orders": [{"order": "parallel spins", "energy_meV_per_magnetic_atom": 0}, {"order": "spins opposed in none of the Fe–Fe pairs at 3.53 Å and 1/6 at 7.05 Å", "energy_meV_per_magnetic_atom": 3.5}, {"order": "spins opposed in none of the Fe–Fe pairs at 3.53 Å and 1/3 at 7.05 Å", "energy_meV_per_magnetic_atom": 5.5}, {"order": "spins opposed in half of the Fe–Fe pairs at 3.53 Å and 1/3 at 7.05 Å", "energy_meV_per_magnetic_atom": 60}, {"order": "spins opposed in all of the Fe–Fe pairs at 3.53 Å and 1/3 at 7.05 Å", "energy_meV_per_magnetic_atom": 69}]}, "ground_state": {"method": "r²SCAN", "program": "dft", "energy_above_hull_meV_per_atom": 16}, "notes_on_the_results": {"notes": ["By their coarse meshes of k-points, the list's energies can be several meV off.", "The polarisation is averaged over about 0.1 eV, and is negative since it favours the minority spin.", "The magnetic order is undecided, since the lowest states are too close to rank with confidence. One of them has opposed spins and no net moment, and the values are for another.", "This is the lowest state found from nine collinear starts. The list's distances and energies, per magnetic atom, are from rougher runs with fewer k-points, on the structure relaxed from parallel spins. With the two compared states relaxed and with the full k-points, the best other state of short period (spins opposed in none of the pairs at 3.53 Å and 1/3 at 7.05 Å) lies 5.0 meV per magnetic atom higher. An order that turns over less often, as with two layers up and two down, or unevenly, as with one spin in four, lies closer to parallel spins, at +2.7 meV per magnetic atom with the full k-points, but isn't counted as the best other state. The list leaves out further states, from +63 up. The atoms that count as magnetic here are all of the Fe and 5/6 of the Ni."]}}